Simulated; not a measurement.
{"formula": "Mg2PtZn", "space_group": "I-4m2", "property": "relaxed structure and formation energy", "method": {"name": "r²SCAN", "program": "our DFT code", "known_error": "On alloys and other crystals with few anions or none in our tests, it missed measured formation enthalpies by 0.05 eV per atom and volumes by 1.5% on average. Its competing phases and elements may have used any of our builds. Put on one zero, their energies agreed within 0.13 meV per atom in nine of ten, but about one magnetic run in fifty ended in another state."}, "notes": ["A learned potential took the relaxation's first steps, and DFT finished it. No distortion of lower symmetry was looked for, except any that an order of spins or orbitals brings, so the crystal may be unstable against one.", "The values with spin–orbit coupling rest on a further run, with no atom moved. All the others leave it out. In our tests on six compounds, our DFT code and VASP differed by 0.01 eV per atom on average in the coupling's effect on the formation energy.", "The hull is built from a list of measured and predicted phases of these elements, in the same method. Most of those were relaxed by a learned potential and then loosely by DFT, which in a few left the potential's cell as it was.", "In our tests the cohesive energies of 22 transition metals missed by 0.4 eV per atom on average, and a compound carries its elements' errors in proportion.", "The states at the Fermi level are averaged over about 0.1 eV.", "A label such as Mg1 counts that element's sites, in the structure's order.", "The formation energy is relative to hcp Mg, fcc Pt and hcp Zn."], "structure": {"cell": {"a": 3.935, "c": 8.22}, "sites": [["Mg", "2a", 0, 0, 0], ["Mg", "2c", 0, 0.5, 0.25], ["Pt", "2b", 0, 0, 0.5], ["Zn", "2d", 0, 0.5, 0.75]], "relaxed_in": "r²SCAN", "before_relaxation": {"source": "a calculated one from the Alexandria database", "space_group": "I-4m2", "cell": {"a": 3.969, "c": 8.316}, "sites": [["Mg", "2a", 0, 0, 0], ["Mg", "2c", 0, 0.5, 0.25], ["Pt", "2b", 0, 0, 0.5], ["Zn", "2d", 0, 0.5, 0.75]]}}, "values": {"formation_energy_eV_per_atom": -0.551, "energy_above_hull_meV_per_atom": 64, "cohesive_energy_eV_per_atom": 3.19, "band_gap_eV": 0.0, "states_at_fermi_level_per_eV_per_atom": 0.24, "unenhanced_sommerfeld_coefficient_mJ_per_K2_per_mol_of_atoms": 0.57, "density_g_per_cm3": 8.06, "volume_Å3_per_atom": 15.91, "magnetic_order": "none", "formation_energy_with_spin_orbit_eV_per_atom": -0.534, "band_gap_with_spin_orbit_eV": 0.0, "states_at_fermi_level_with_spin_orbit_per_eV_per_atom": 0.24, "dimensions_of_bonding": 3, "is_polar": false, "nearest_neighbours_Å": {"Mg–Pt": 2.78, "Mg–Zn": 2.78}, "neighbours": {"Mg1": "4 Pt at 2.78 Å, 4 Mg at 2.85 Å and 4 Zn at 2.85 Å [cuboctahedron]", "Mg2": "4 Zn at 2.78 Å, 4 Mg at 2.85 Å and 4 Pt at 2.85 Å [cuboctahedron]", "Pt": "8 Mg (4 at 2.78 and 4 at 2.85 Å) and 4 Zn at 2.85 Å [cuboctahedron]", "Zn": "8 Mg (4 at 2.78 and 4 at 2.85 Å) and 4 Pt at 2.85 Å [cuboctahedron]"}, "shortest_distances_of_other_pairs_Å": {"Pt–Pt": 3.94, "Zn–Zn": 3.94}, "lowest_mixture_of_other_formulas": [{"formula": "Mg2Pt", "space_group": "I4/mcm", "share_of_atoms": 0.5, "formation_energy_eV_per_atom": -0.739, "structure_is_from": "the Materials Project"}, {"formula": "Mg2PtZn3", "space_group": "R-3m", "share_of_atoms": 0.5, "formation_energy_eV_per_atom": -0.485, "structure_is_from": "Alexandria"}], "energy_above_that_mixture_meV_per_atom": 61}, "notes_on_the_results": {"notes": ["The crystal lies 64 meV per atom above another structure of this formula, one built by analogy with a form of Mg₂RhZn, in space group Cmcm. That structure has a formation energy of −0.615 eV per atom and 16.9 Å³ per atom, and is listed with 8 atoms in its primitive cell. On its own mesh of k-points, that structure's gap is zero in r²SCAN.", "No lower state came from starting with parallel spins."]}, "run_times": {"relaxation_and_ground_state": ["The learned potential PET-MAD, first guess at the structure, which DFT may not use (4 atoms): 8 s on 4 vCPUs (AMD EPYC).", "Our DFT code, r²SCAN single point, 4 runs (4 atoms): from 6 s (600 k-points, light settings) to 9 s (600 k-points, spin-polarised, light settings) on 4 vCPUs, summing to 29 s.", "Our DFT code, r²SCAN relaxation (4 atoms, 600 k-points, 4 steps): 10 s on 4 vCPUs (Intel Xeon).", "Our DFT code, r²SCAN relaxation (4 atoms, 3,456 k-points, 6 steps): 13 s on 16 vCPUs (Intel Xeon).", "Our DFT code, r²SCAN single point with band energies (4 atoms, 800 k-points, bands at 278 k-points): 20 s on 4 vCPUs (Intel Xeon).", "Our DFT code, r²SCAN single point with density of states (4 atoms, 3,087 k-points): 18 s on 4 vCPUs (Intel Xeon).", "Our DFT code, r²SCAN+SOC single point with density of states (4 atoms, 3,087 k-points): 31 s on 16 vCPUs (Intel Xeon).", "Together these used 17 vCPU-minutes."]}}